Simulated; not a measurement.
{"series": "Si in place of Al at the grain boundaries of RhAl (CsCl type)", "what_changes": "the boundary", "about": "These values are gathered from the members' own records, and the series may have further members that aren't given here. A pair of members is compared in the methods that have both. The methods disagree on it if two put it in opposite orders, each by more than any stated margin, and it's otherwise too close to tell if one is within that margin. Signs are counted likewise. A percentage is null where the mean size is within the margin. Agreement between methods doesn't show that they're right.", "quantities": [{"quantity": "segregation energy, in eV: the guest's lowest form at the boundary less its lowest in the bulk, so negative where it's bound", "methods_and_checks": ["r²SCAN relaxations, from a learned potential's search, with the other methods as single points on those structures, scaled to their own lattices. They're at 0 K, with one guest in a small periodic cell. A guest is kept to its named sort of site, in the bulk too, though it may prefer another. In our tests on 6 cases in conducting compounds, twice the area moved the lowest segregation energy by 0.03 eV on average (3% of the mean size, and at most 0.05 eV), and the change in the work of separation by 0.02 eV on average (2% of the mean size, and at most 0.03 eV). Harder searches on other potentials found a form over 0.05 eV lower, in the bulk or at the boundary, in 1 of 20 random cases, and on the faces in 1 of 20. The wider cells were of NiAl, RuAl and TiN, the searches were in those, ZrN and TaN, and neither had a silicide or an antisite. Too few measurements could be compared to pass or fail our segregation energies in conducting compounds. Against the only one, a loosely measured free energy in NiAl, r²SCAN bound the guest too strongly, by 438% of the measured size."], "members": [{"member": "Σ3 (112)[1-10] symmetric tilt boundary", "r²SCAN": -0.36, "PBEsol": -0.34, "RPBE": -0.34}, {"member": "Σ5 (310)[001] symmetric tilt boundary", "r²SCAN": -0.56, "PBEsol": -0.49, "RPBE": -0.51}, {"member": "Σ3 (111)[1-10] symmetric tilt boundary", "r²SCAN": -0.67, "PBEsol": -0.61, "RPBE": -0.6}], "agreement": {"margin": 0.05, "all methods": {"on_each_member's_sign": {"agree": 3, "disagree": 0}, "on_each_pair's_order": {"agree": 3, "disagree": 0}}, "PBEsol against r²SCAN": {"on_each_member's_sign": {"agree": 3, "disagree": 0}, "on_each_pair's_order": {"agree": 3, "disagree": 0}, "mean_difference": 0.05, "mean_absolute_difference_as_percent_of_the_mean_size": 9.4, "mean_absolute_difference_in_changes_between_members_as_percent_of_their_mean_size": 16.1}, "RPBE against r²SCAN": {"on_each_member's_sign": {"agree": 3, "disagree": 0}, "on_each_pair's_order": {"agree": 3, "disagree": 0}, "mean_difference": 0.0467, "mean_absolute_difference_as_percent_of_the_mean_size": 8.8, "mean_absolute_difference_in_changes_between_members_as_percent_of_their_mean_size": 16.1}}}, {"quantity": "change in the ideal work of separation, in eV for each guest, when the boundary is parted into two free faces, with the guest in its lowest form on or just under either face", "methods_and_checks": ["r²SCAN relaxations, from a learned potential's search, with the other methods as single points on those structures, scaled to their own lattices. They're at 0 K, with one guest in a small periodic cell. A guest is kept to its named sort of site, in the bulk too, though it may prefer another. In our tests on 6 cases in conducting compounds, twice the area moved the lowest segregation energy by 0.03 eV on average (3% of the mean size, and at most 0.05 eV), and the change in the work of separation by 0.02 eV on average (2% of the mean size, and at most 0.03 eV). Harder searches on other potentials found a form over 0.05 eV lower, in the bulk or at the boundary, in 1 of 20 random cases, and on the faces in 1 of 20. The wider cells were of NiAl, RuAl and TiN, the searches were in those, ZrN and TaN, and neither had a silicide or an antisite. Too few measurements could be compared to pass or fail our changes to cohesion in conducting compounds. r²SCAN had the right sign for 0 of 2 guests that mechanical tests find to strengthen NiAl's boundaries, or for 2 of 2 with the guest left where the cut finds it. No other compound was checked."], "members": [{"member": "Σ3 (112)[1-10] symmetric tilt boundary", "r²SCAN": -0.64, "PBEsol": -0.52, "RPBE": -0.56}, {"member": "Σ5 (310)[001] symmetric tilt boundary", "r²SCAN": -0.44, "PBEsol": -0.37, "RPBE": -0.41}, {"member": "Σ3 (111)[1-10] symmetric tilt boundary", "note": "So its faces are metastable, and the value of a guest that disturbs them is unsure by up to about 0.3 eV. ", "r²SCAN": -0.62, "PBEsol": -0.59, "RPBE": -0.56}], "agreement": {"margin": 0.05, "all methods": {"on_each_member's_sign": {"agree": 3, "disagree": 0}, "on_each_pair's_order": {"agree": 2, "disagree": 0, "too_close_to_tell": 1}}, "PBEsol against r²SCAN": {"on_each_member's_sign": {"agree": 3, "disagree": 0}, "on_each_pair's_order": {"agree": 2, "disagree": 0, "too_close_to_tell": 1}, "mean_difference": 0.0733, "mean_absolute_difference_as_percent_of_the_mean_size": 12.9, "mean_absolute_difference_in_changes_between_members_as_percent_of_their_mean_size": 45.0}, "RPBE against r²SCAN": {"on_each_member's_sign": {"agree": 3, "disagree": 0}, "on_each_pair's_order": {"agree": 2, "disagree": 0, "too_close_to_tell": 1}, "mean_difference": 0.0567, "mean_absolute_difference_as_percent_of_the_mean_size": 10.0, "mean_absolute_difference_in_changes_between_members_as_percent_of_their_mean_size": 25.0}}}]}